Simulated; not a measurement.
{"formula": "La7BBr12", "space_group": "R-3", "property": "effective masses", "method": {"name": "r²SCAN+rVV10 without spin–orbit coupling or phonons, as the bare bands' conductivity masses, averaged over each edge's carriers at 300 K", "program": "The DFT code and BoltzTraP2 26.3.1", "known_error": "We have no test on magnets or on bands as narrow as its holes', whose masses depend strongly on the functional, and whose real carriers often hop as small polarons."}, "notes": ["A carrier's mass is the harmonic mean over directions.", "The distance to the next band is the least at one k-point, among the states within 0.1 eV of the edge.", "The moments are held in their order, which a real crystal may have lost at 300 K. Another order, even of nearly the same energy, can halve or double a heavy mass.", "The remaining notes are on the crystal's structure and ground state.", "r²SCAN+rVV10 can choose the wrong magnetic order, or give one to a crystal that really has none."], "caution": "Some of these results are doubtful; see the notes after them.", "structure": {"cell": {"a": 15.137, "c": 10.178}, "sites": [["La", "3a", 0, 0, 0], ["La", "18f", 0.0441, 0.1632, 0.3438], ["B", "3b", 0, 0, 0.5], ["Br", "18f", 0.0221, 0.5876, 0.165], ["Br", "18f", 0.0515, 0.1898, 0.8448]], "relaxed_in": "r²SCAN+rVV10", "starting_structure": "a calculated one from the Alexandria database"}, "values": {"electron_mass_mₑ": 1.1, "electron_masses_by_direction_mₑ": {"in the ab plane": 3.0, "along c": 0.47}, "electron_density_of_states_mass_mₑ": 1.7, "effective_density_of_conduction_states_at_300_K_per_cm3": 5.8e+19, "distance_to_the_next_conduction_band_of_its_spin_eV": 0.11, "hole_mass_mₑ": 4.4, "hole_masses_by_direction_mₑ": {"in the ab plane": 10, "along c": 2.1}, "hole_density_of_states_mass_mₑ": 4.0, "effective_density_of_valence_states_at_300_K_per_cm3": 2e+20, "distance_to_the_next_valence_band_of_its_spin_eV": 0.04}, "ground_state": {"method": "r²SCAN+rVV10", "program": "dft", "energy_above_hull_meV_per_atom": 33, "magnetic_order": "antiferromagnetic"}, "notes_on_the_results": {"notes": ["The gap of these bands, 0.21 eV, is well under HSE06's, 0.37, so their edges may be other states than the real ones, or have other shapes.", "The magnetic cell is twice as large as the crystal's primitive cell. That folds the bands, so the next band can be the same one, brought from another wavevector.", "The remaining notes are on the crystal's structure and ground state.", "In r²SCAN+rVV10, a gap as narrow as this crystal's is often half the real one, or less."]}, "run_times": {"this_property": ["r²SCAN+rVV10 single point with band energies, 6 runs (40 atoms, 32 k-points, spin-polarised): from 22 s (bands at 1 k-point) to 18 min (bands at 320 k-points) on 16 vCPUs, summing to 34 min.", "BoltzTraP2, band interpolation and Boltzmann transport (40 atoms, 14 bands, 334 irreducible k-points): 2 s on 4 vCPUs (Intel Xeon).", "Together these used 9.1 vCPU-hours."]}}